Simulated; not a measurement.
{"formula": "LaAg4Au", "space_group": "F-43m", "property": "Bader charges", "method": {"name": "r²SCAN, with Bader's analysis of the density", "program": "our DFT code", "known_error": "In our tests on over 100 crystals, our DFT code's and VASP's mean charges of an element differed by 0.01 e in the median, and by about 0.3 e at most, in perchlorates, where our DFT code's match a calculation with all the electrons."}, "notes": ["A Bader charge is not an oxidation state: in a salt it's usually smaller, and in an alloy it also counts how the atoms share the space.", "Our own script averages the atoms' charges, and gives any maximum of the density on a bond between two like atoms of a non-metal or metalloid to those atoms.", "Electrons between the atoms, as in an electride, count as an atom's unless the density has a maximum there.", "The values leave out spin–orbit coupling."], "structure": {"cell": {"a": 7.858}, "sites": [["La", "4a", 0, 0, 0], ["Ag", "16e", 0.6241, 0.6241, 0.6241], ["Au", "4c", 0.25, 0.25, 0.25]], "relaxed_in": "r²SCAN", "starting_structure": "a calculated one from the Alexandria database"}, "values": {"mean_charges_e": {"La": 1.57, "Ag": -0.21, "Au": -0.74}, "mean_basin_volumes_Å3": {"La": 21.3, "Ag": 18.6, "Au": 25.8}}, "ground_state": {"method": "r²SCAN", "program": "our DFT code", "energy_above_hull_meV_per_atom": 44, "magnetic_order": "none"}, "run_times": {"this_property": ["Our DFT code, r²SCAN single point with Bader charges (6 atoms, 9×9×9 k-mesh): 12 s on 4 vCPUs (AMD EPYC)."]}}